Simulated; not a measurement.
{"formula": "Li6Ir2O7", "space_group": "P-1", "property": "Mössbauer parameters", "of": {"nucleus": "193Ir"}, "method": {"name": "r²SCAN", "program": "dft", "known_error": "These runs use's own PAW data, which differ from the ground state's."}, "notes": ["Spin–orbit coupling is left out, which can move the gradients at and beside Ir. In our tests it moved some heavy elements' by next to nothing, and Bi's in Bi₂Se₃ by over half."], "caution": "The crystal's structure or ground state is in some doubt; see the notes after the results.", "values": {"sites": {"Ir": {"isomer_shift_mm_per_s": -0.96, "quadrupole_splitting_mm_per_s": -4.24, "Vzz_1e21_V_per_m2": -26.4, "asymmetry": 0.51, "Vzz_axis": "towards a neighbouring O"}}}, "structure": {"cell": {"a": 5.022, "b": 4.993, "c": 5.863, "alpha": 72.69, "beta": 89.71, "gamma": 83.59}, "sites": [["Li", "2i", 0.1221, 0.2716, 0.1698], ["Li", "2i", 0.1217, 0.3011, 0.6912], ["Li", "2i", 0.4326, 0.7235, 0.5631], ["Ir", "2i", 0.3814, 0.7714, 0.0609], ["O", "1a", 0, 0, 0], ["O", "2i", 0.2404, 0.5262, 0.3559], ["O", "2i", 0.2743, 0.5097, 0.8868], ["O", "2i", 0.4921, 0.0036, 0.2644]], "relaxed_in": "r²SCAN", "starting_structure": "a calculated one from the Open Quantum Materials Database"}, "ground_state": {"method": "r²SCAN", "program": "dft", "energy_above_hull_meV_per_atom": 51, "magnetic_order": "none"}, "notes_on_the_results": {"notes": ["The parameters are for atoms at rest. Velocities are for the γ ray of 73 keV. The splitting has the sign of eQVzz, for the ground level's tabulated quadrupole moment Q of +751 mb (Stone, IAEA, INDC(NDS)-0833, 2021).", "By Löwdin's projections in the DFT code, Ir's d orbitals hold 7.08 electrons, and dxy + dx²−y² − (dxz + dyz)/2 − dz² is −0.54, with z along the axis of Vzz. These counts move charge from anions to cations, so they compare only between sites with like neighbours, and to about 0.03 electron. A positive imbalance makes Vzz more positive, but uneven p orbitals, which aren't counted, often outweigh it.", "The isomer shift is against Ir metal, from the density at the nucleus by a straight line that is fitted to the measured shifts of 7 sites. So few sites make the known error itself unsure, and five of them are complex ions, which we calculated in salts of our own choice.", "The remaining notes are on the crystal's structure and ground state.", "In r²SCAN, a gap as narrow as this crystal's is often half the real one, or less."]}, "run_times": {"this_property": ["r²SCAN single point with electric field gradients (15 atoms, 320 k-points): 66 s on 4 vCPUs (Intel Xeon).", "r²SCAN single point (15 atoms, 320 k-points): 16 s on 16 vCPUs (Intel Xeon).", "Together these used 8.7 vCPU-minutes."]}}